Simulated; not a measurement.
{"material": "amorphous Zr₀.₇La₀.₃O₁.₈₅ on InAlAs₂", "family": "amorphous insulators on silicon, germanium and other cubic channels", "design": {"channel": "InAlAs2", "host": "Zr", "guest": "La", "share": 0.3, "nitrogen": 0}, "what": "one cell of amorphous Zr₀.₇La₀.₃O₁.₈₅", "formula": "La10Zr24O63", "method": "Quenched from the melt with the learned potential PET-MAD, which also gave the vibrations, and relaxed with its cell in r²SCAN (our DFT code). The gap with vibrations is from one snapshot, so its difference from the gap at rest is noisy. A gap is at Γ. It passes over one filled level for every 20 anions, and up to as many empty ones that are spread over fewer than ten atoms. The optical permittivity is from r²SCAN in VASP.", "check_against_measurements": {"summary": "This method failed its check, against internal photoemission from one group on 12 channels and photoemission from seven groups on silicon. Between channels, a change in the insulator's conduction edge over the channel's valence edge was 0.68 eV off (root mean square), where 0.5 was allowed and predicting no change gives 0.70. A change of insulator was 0.69 eV off for electrons, against 0.64, and 0.87 for holes, against 0.92. Without silica, both were about twice as far off as predicting no change. Against internal photoemission, the conduction edges of insulators other than silica lay 0.5 eV too low on silicon, on average, and 0.5 eV too high on germanium. Barriers for holes were 0.7 eV too high on average, and Al₂O₃'s and HfO₂'s on silicon 0.9 to 2.3 eV too high. Nine of the alloy channels weren't compared, SiGe among them. The channel's gap, which the barrier for electrons subtracts, is unchecked, as are the density, the permittivity and the bonds.", "properties": {}}, "caveats": ["By our own rule, a cell is partly crystallised if its cations' strongest Bragg peak is over half a perfect crystal's. Glassy ones have 0.15 to 0.4 of it, and some lie between.", "The hybrid's gaps of these glasses can miss those of real films by about 2 eV either way. Silica's is 9.9 eV against a measured 8.9 (Afanas'ev and Stesmans, 2000)."], "quench_ps": 13.8, "partly_crystallised": false, "density_g_cm3": 5.472, "optical_permittivity_zz": 4.357, "gap_ev": {"r2scan": 4.337, "hse06": 5.405, "dielectric_dependent_pbe0": 5.975, "dielectric_dependent_pbe0_with_vibrations": 5.365}, "cations": {"La": {"anions_around": 7.3, "median_bond_angstrom": 2.508}, "Zr": {"anions_around": 6.208, "median_bond_angstrom": 2.112}}, "largest_force_left_ev_angstrom": 0.04, "structure_from_learned_potential": {"lattice_angstrom": [[11.202, 0.0, 0.0], [0.0, 11.202, 0.0], [0.0, 0.0, 11.202]], "sites_fractional": [["O", 0.7281, 0.8468, 0.1855], ["O", 0.4219, 0.46, 0.9608], ["O", 0.1244, 0.6433, 0.7912], ["O", 0.1107, 0.5486, 0.2849], ["La", 0.1349, 0.307, 0.0549], ["O", 0.3359, 0.7189, 0.9123], ["O", 0.938, 0.6149, 0.4637], ["La", 0.6279, 0.3556, 0.3757], ["Zr", 0.9374, 0.4791, 0.3317], ["O", 0.6105, 0.1823, 0.5094], ["O", 0.9236, 0.3169, 0.9605], ["La", 0.1, 0.9965, 0.0862], ["O", 0.2324, 0.8164, 0.4239], ["O", 0.8661, 0.3308, 0.7378], ["O", 0.457, 0.7307, 0.525], ["La", 0.3927, 0.157, 0.5639], ["O", 0.3043, 0.0384, 0.3702], ["O", 0.7818, 0.0344, 0.3526], ["Zr", 0.1333, 0.9728, 0.455], ["Zr", 0.6634, 0.0077, 0.179], ["O", 0.2881, 0.8089, 0.6933], ["O", 0.0487, 0.4546, 0.6332], ["Zr", 0.5022, 0.3581, 0.0862], ["O", 0.4558, 0.2236, 0.9565], ["Zr", 0.4071, 0.8484, 0.3925], ["Zr", 0.9726, 0.3088, 0.5803], ["Zr", 0.2582, 0.5482, 0.9069], ["O", 0.9199, 0.4638, 0.1533], ["La", 0.7341, 0.6214, 0.1402], ["O", 0.7569, 0.543, 0.343], ["O", 0.2758, 0.1104, 0.1034], ["O", 0.2737, 0.6058, 0.1038], ["O", 0.248, 0.976, 0.9031], ["La", 0.9419, 0.5077, 0.8263], ["Zr", 0.4062, 0.0422, 0.9716], ["Zr", 0.4179, 0.7289, 0.0793], ["Zr", 0.4455, 0.5531, 0.6094], ["O", 0.0893, 0.5183, 0.9887], ["Zr", 0.3692, 0.1712, 0.2574], ["O", 0.8133, 0.3005, 0.2948], ["O", 0.0161, 0.1725, 0.7059], ["Zr", 0.1583, 0.0777, 0.7689], ["Zr", 0.6527, 0.014, 0.4835], ["Zr", 0.6681, 0.6537, 0.8442], ["Zr", 0.762, 0.6122, 0.5223], ["O", 0.5358, 0.1978, 0.198], ["O", 0.9301, 0.6963, 0.1984], ["O", 0.673, 0.4756, 0.7902], ["O", 0.3107, 0.1791, 0.7609], ["O", 0.7406, 0.7873, 0.4947], ["O", 0.6681, 0.8315, 0.7958], ["O", 0.8413, 0.008, 0.8626], ["O", 0.5957, 0.018, 0.0053], ["O", 0.4914, 0.3348, 0.6702], ["O", 0.68, 0.3922, 0.0684], ["Zr", 0.662, 0.0147, 0.8341], ["La", 0.3241, 0.5071, 0.2983], ["O", 0.2122, 0.0464, 0.5977], ["O", 0.3925, 0.2846, 0.3972], ["Zr", 0.9308, 0.1535, 0.3257], ["O", 0.0135, 0.8529, 0.5221], ["O", 0.3223, 0.3315, 0.1697], ["O", 0.0307, 0.9815, 0.2924], ["O", 0.0075, 0.1231, 0.4806], ["O", 0.8162, 0.648, 0.6956], ["O", 0.0124, 0.3343, 0.4018], ["O", 0.5758, 0.6767, 0.0076], ["O", 0.7272, 0.0019, 0.6431], ["O", 0.4038, 0.9023, 0.0864], ["O", 0.6061, 0.5038, 0.5386], ["O", 0.7988, 0.3728, 0.5347], ["O", 0.1115, 0.7889, 0.0261], ["O", 0.5454, 0.9729, 0.3238], ["O", 0.303, 0.5431, 0.5019], ["O", 0.5158, 0.6655, 0.7344], ["O", 0.427, 0.7229, 0.2645], ["La", 0.8837, 0.8295, 0.3425], ["Zr", 0.8986, 0.1802, 0.8436], ["O", 0.2186, 0.365, 0.8801], ["O", 0.018, 0.1948, 0.1765], ["O", 0.8144, 0.6291, 0.9468], ["Zr", 0.6839, 0.3396, 0.6838], ["O", 0.0638, 0.9158, 0.77], ["Zr", 0.8246, 0.3027, 0.1107], ["Zr", 0.1839, 0.8067, 0.8477], ["Zr", 0.078, 0.6326, 0.1241], ["La", 0.8725, 0.8627, 0.6893], ["O", 0.7937, 0.1247, 0.1264], ["O", 0.476, 0.9869, 0.8013], ["O", 0.338, 0.5023, 0.7453], ["O", 0.4837, 0.9557, 0.5489], ["La", 0.134, 0.6503, 0.5615], ["O", 0.5193, 0.4693, 0.2295], ["O", 0.0644, 0.1314, 0.9287], ["Zr", 0.4599, 0.833, 0.6895], ["Zr", 0.3876, 0.3309, 0.8213], ["O", 0.6984, 0.1937, 0.801]]}, "structure_after_r2scan": {"lattice_angstrom": [[11.155, -0.13, -0.111], [-0.13, 10.805, 0.094], [-0.111, 0.094, 11.551]], "sites_fractional": [["O", 0.7144, 0.8437, 0.1984], ["O", 0.4248, 0.4638, 0.9557], ["O", 0.1236, 0.641, 0.7935], ["O", 0.1084, 0.5469, 0.2788], ["La", 0.1484, 0.2942, 0.0549], ["O", 0.3375, 0.7161, 0.9211], ["O", 0.9444, 0.6168, 0.4559], ["La", 0.6282, 0.3664, 0.3646], ["Zr", 0.9373, 0.4799, 0.332], ["O", 0.6205, 0.1991, 0.5197], ["O", 0.9116, 0.3167, 0.9557], ["La", 0.0864, 0.9804, 0.0887], ["O", 0.2273, 0.8149, 0.4359], ["O", 0.8613, 0.3242, 0.7259], ["O", 0.4554, 0.7295, 0.5284], ["La", 0.3914, 0.1623, 0.5598], ["O", 0.3001, 0.0401, 0.3828], ["O", 0.7756, 0.0389, 0.3571], ["Zr", 0.1291, 0.978, 0.4618], ["Zr", 0.6527, 0.0111, 0.1833], ["O", 0.2909, 0.8095, 0.6987], ["O", 0.0564, 0.4508, 0.6342], ["Zr", 0.4998, 0.3625, 0.0867], ["O", 0.4494, 0.221, 0.9624], ["Zr", 0.3997, 0.8466, 0.3978], ["Zr", 0.9725, 0.3066, 0.5788], ["Zr", 0.2524, 0.5415, 0.9021], ["O", 0.9186, 0.4822, 0.1514], ["La", 0.7434, 0.6317, 0.1329], ["O", 0.7591, 0.5594, 0.3367], ["O", 0.2729, 0.0893, 0.1186], ["O", 0.2684, 0.5904, 0.1017], ["O", 0.2497, 0.9811, 0.9063], ["La", 0.9347, 0.5082, 0.822], ["Zr", 0.4124, 0.0334, 0.9755], ["Zr", 0.4195, 0.7113, 0.0858], ["Zr", 0.4423, 0.5408, 0.6087], ["O", 0.0861, 0.5066, 0.9822], ["Zr", 0.3792, 0.155, 0.2598], ["O", 0.8161, 0.3124, 0.2924], ["O", 0.0188, 0.1751, 0.71], ["Zr", 0.1626, 0.0852, 0.7714], ["Zr", 0.6567, 0.0203, 0.4912], ["Zr", 0.6564, 0.6458, 0.8487], ["Zr", 0.7675, 0.6082, 0.521], ["O", 0.5429, 0.1974, 0.1932], ["O", 0.9443, 0.7287, 0.1826], ["O", 0.6764, 0.4721, 0.7818], ["O", 0.3239, 0.1755, 0.7543], ["O", 0.7427, 0.7926, 0.4979], ["O", 0.6627, 0.8253, 0.7857], ["O", 0.8403, 0.0029, 0.8671], ["O", 0.606, 0.0226, 0.0048], ["O", 0.4864, 0.3452, 0.666], ["O", 0.6806, 0.3956, 0.0761], ["Zr", 0.661, 0.012, 0.8377], ["La", 0.3179, 0.5001, 0.3018], ["O", 0.205, 0.0569, 0.6005], ["O", 0.4072, 0.2849, 0.3874], ["Zr", 0.9303, 0.1582, 0.3264], ["O", 0.0116, 0.8523, 0.5265], ["O", 0.3286, 0.3215, 0.1705], ["O", 0.0297, 0.9905, 0.2964], ["O", 0.9951, 0.1207, 0.4858], ["O", 0.8349, 0.6449, 0.6821], ["O", 0.016, 0.3333, 0.4041], ["O", 0.5771, 0.6721, 0.0059], ["O", 0.733, 0.0107, 0.6439], ["O", 0.427, 0.8934, 0.0906], ["O", 0.6059, 0.5018, 0.532], ["O", 0.8063, 0.392, 0.5279], ["O", 0.1167, 0.784, 0.0186], ["O", 0.5287, 0.991, 0.326], ["O", 0.3009, 0.5323, 0.5012], ["O", 0.5091, 0.6551, 0.734], ["O", 0.404, 0.7234, 0.2695], ["La", 0.881, 0.8279, 0.3447], ["Zr", 0.9, 0.1783, 0.8417], ["O", 0.2233, 0.3495, 0.8796], ["O", 0.0095, 0.2151, 0.1775], ["O", 0.8137, 0.6355, 0.9363], ["Zr", 0.6825, 0.3359, 0.6681], ["O", 0.0682, 0.9168, 0.7689], ["Zr", 0.8303, 0.3055, 0.1101], ["Zr", 0.1893, 0.8082, 0.8491], ["Zr", 0.0732, 0.6223, 0.1185], ["La", 0.8745, 0.8627, 0.6868], ["O", 0.7942, 0.123, 0.1395], ["O", 0.4756, 0.9764, 0.8119], ["O", 0.3285, 0.4986, 0.7431], ["O", 0.4883, 0.9623, 0.5533], ["La", 0.1373, 0.65, 0.5698], ["O", 0.5128, 0.4894, 0.216], ["O", 0.062, 0.1272, 0.9306], ["Zr", 0.4647, 0.8303, 0.6898], ["Zr", 0.3938, 0.3308, 0.8206], ["O", 0.687, 0.1933, 0.7956]]}, "run_times": ["r²SCAN and HSE06 on the channel's crystal in our DFT code (8 atoms): 322 s on 16 vCPUs (Intel Xeon).", "melt, quench and vibrations of the glass with PET-MAD, 6 runs (97 atoms): 1,274 to 2,112 s each on 4 vCPUs (AMD EPYC, Intel Xeon).", "r²SCAN relaxation of the glass in our DFT code, 6 runs (97 atoms): 145 to 419 s each on 16 vCPUs (AMD EPYC).", "levels of the glass in our DFT code, once with HSE06 and twice with dielectric-dependent PBE0, 6 runs (97 atoms): 240 to 477 s each on 16 vCPUs (AMD EPYC, Intel Xeon).", "melt and quench of the insulator on the channel with PET-MAD, 10 runs (234 atoms): 536 to 1,420 s each on 16 vCPUs (AMD EPYC, Intel Xeon).", "r²SCAN relaxation of the stack in our DFT code, 10 runs (234 atoms): 281 to 722 s each on 16 vCPUs (AMD EPYC, Intel Xeon)."]}